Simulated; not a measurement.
{"formula": "CaPdScO4", "space_group": "C2/c", "property": "orbital make-up of the electronic states", "method": {"name": "r²SCAN, with Löwdin's projections of the states", "program": "our DFT code", "known_error": "In our tests on 61 crystals, our DFT code and VASP agreed within 0.05 eV on a centre and 1 point on a share nine times in ten, but another choice of orbitals often changes a share by 10 to 60% of itself, and typically moves a centre by 0.1 eV, or by 0.3 for an early metal's d and 0.7 for a metal's p."}, "notes": ["Our DFT code projects the states on free atoms' orbitals, made orthogonal by Löwdin's method, and our own script averages over energy, so counts and shares are approximate.", "A shell's centre is the mean energy of the middle 80% of its filled states, over all its element's atoms, and its marks are the means around their 10% and 90% points. Its count includes its share of the bonds, so a formally empty shell has one too.", "What a shell has below the lowest energy that is counted, as in the 2s bands of N, O and F, is left out, so its count can be short.", "Energies are from the valence-band top, and states are counted down to −12 eV. A shell may have gaps between its marks, so its centre is a mean and needn't be a level. Weight in a distant band can pull a mark far out, and the centre too.", "The shares of the highest filled and the lowest empty state are means over any states that are degenerate with them. Those within 0.3 eV can differ, since a flatter band nearby can outweigh that state.", "The rest of the states lies in shells that aren't named, such as most elements' outer s, or in no orbital, as between the atoms. Most metals' empty p shells aren't projected on, so their neighbours' counts and shares take in part of that weight.", "The empty d shell of Ca is projected on for the shares, and not for the counts.", "The d shells of Ca and Sc are wide enough to take in part of the neighbours' states, so their weight in the filled states can be too high.", "The remaining notes are on the crystal's structure and ground state.", "r²SCAN can choose the wrong magnetic order, or give one to a crystal that really has none."], "caution": "The crystal's structure or ground state is in some doubt; see the notes after the results.", "structure": {"cell": {"a": 9.493, "b": 7.536, "c": 6.576, "beta": 131.33}, "sites": [["Ca", "4e", 0, 0.4241, 0.25], ["Pd", "4c", 0.25, 0.25, 0], ["Sc", "4a", 0, 0, 0], ["O", "8f", 0.0181, 0.278, 0.9652], ["O", "8f", 0.1891, 0.0131, 0.4316]], "relaxed_in": "r²SCAN", "starting_structure": "a calculated one from the Alexandria database"}, "values": {"filled_shells": {"Pd 4d": {"electrons_per_atom": 8.2, "centre_eV": -3.24, "lower_mark_eV": -5.4, "upper_mark_eV": -0.8}, "Sc 3d": {"electrons_per_atom": 1.2, "centre_eV": -3.53, "lower_mark_eV": -5.2, "upper_mark_eV": -1.7}, "O 2p": {"electrons_per_atom": 5.0, "centre_eV": -3.08, "lower_mark_eV": -5.2, "upper_mark_eV": -1.1}}, "shares_within_0.3_eV_of_the_valence_band_top_percent": {"O 2p": 52, "Pd 4d": 40, "Ca 3d": 2, "Sc 3d": 1, "the rest": 5}, "shares_within_0.3_eV_of_the_conduction_band_bottom_percent": {"Pd 4d": 51, "O 2p": 39, "Ca 3d": 2, "Sc 3d": 2, "the rest": 6}, "shares_of_the_highest_filled_state_percent": {"O 2p": 54, "Pd 4d": 39, "Ca 3d": 1, "Sc 3d": 1, "the rest": 6}, "shares_of_the_lowest_empty_state_percent": {"Pd 4d": 55, "O 2p": 33, "Ca 3d": 3, "Sc 3d": 2, "the rest": 7}}, "ground_state": {"method": "r²SCAN", "program": "our DFT code", "energy_above_hull_meV_per_atom": 91, "magnetic_order": "antiferromagnetic"}, "notes_on_the_results": {"notes": ["The remaining notes are on the crystal's structure and ground state.", "The crystal's relaxation began in space group Imma with 14 atoms in the primitive cell, and didn't keep that symmetry.", "Without a U, the gap in r²SCAN of a compound with moments on an open d shell can be several times too narrow."]}, "run_times": {"this_property": ["Our DFT code, r²SCAN single point with density of states, 2 runs (28 atoms, 75 k-points, 600-point k-mesh for the density of states, spin-polarised): 6.9 to 10 min each on 16 vCPUs (AMD EPYC).", "Of these, the runs added for the analysis of the shells (methods run: r²SCAN) used 2.7 vCPU-hours.", "Of these, the runs added for the analysis of the band edges (methods run: r²SCAN) used 1.8 vCPU-hours.", "A calculation may also rest on runs that weren't added for it."]}}